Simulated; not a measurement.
{"formula": "Ag8GeTe6", "space_group": "P1", "property": "spin–orbit splittings at the band edges", "method": {"name": "r²SCAN with spin–orbit coupling", "program": "dft", "known_error": "In our tests on 11 semiconductors with no atom heavier than tellurium, r²SCAN's split-off energies were typically 5% under the measured ones (in Carrier and Wei, arXiv:cond-mat/0403409), while its gaps are usually too narrow, and its spin splittings have had only one test against measurement (Sakano et al., arXiv:1205.3005)."}, "notes": ["The bands, and so the gap, were made self-consistent with spin–orbit coupling, with no atom moved.", "The remaining notes are on the crystal's structure and ground state.", "r²SCAN+rVV10 puts Cu's and Ag's filled d levels too high, so such a compound's gap is typically 0.6 to 1.1 eV too narrow, and can close.", "With spin–orbit coupling a gap in r²SCAN+rVV10 is usually too narrow, so it needn't be nearer the real one than the gap without."], "caution": "The crystal's structure or ground state is in some doubt; see the notes after the results.", "values": {"r²SCAN_gap_without_the_coupling_eV": 0.12, "r²SCAN_gap_with_the_coupling_eV": 0.0}, "measured": ["Measured on Ag8GeTe6 (F-43m): optical gap 0.43 eV (293 K, absorption edge).", "Measured on Ag8GeTe6 (F-43m): optical gap 0.47 eV (295 K, absorption edge)."], "structure": {"cell": {"a": 8.202, "b": 8.129, "c": 8.163, "alpha": 91.83, "beta": 118.54, "gamma": 119.48}, "sites": [["Ag", "1a", 0, 0, 0], ["Ag", "1a", -0.0357, 0.6981, 0.7384], ["Ag", "1a", 0.2261, 0.5934, 0.356], ["Ag", "1a", 0.3364, 0.9517, 0.2493], ["Ag", "1a", 0.4079, 0.1796, 0.9975], ["Ag", "1a", 0.5134, 0.5802, 1.0323], ["Ag", "1a", 0.5827, 0.29, 0.6225], ["Ag", "1a", 0.872, 0.2643, 0.9983], ["Ge", "1a", 0.9265, 0.1387, 0.5143], ["Te", "1a", 0.1606, 0.5218, 0.6594], ["Te", "1a", 0.1583, 0.9923, 0.592], ["Te", "1a", 0.3946, 0.3833, 0.2765], ["Te", "1a", 0.6356, 0.9865, 0.1344], ["Te", "1a", 0.6614, 0.9722, 0.6339], ["Te", "1a", 0.8688, 0.6071, 1.0228]], "relaxed_in": "r²SCAN+rVV10", "starting_structure": "a calculated one from the Alexandria database"}, "ground_state": {"method": "r²SCAN+rVV10", "program": "dft", "energy_above_hull_meV_per_atom": 14, "magnetic_order": "none"}, "notes_on_the_results": {"notes": ["With the coupling any gap is under 0.05 eV in this functional, so there are no band edges to tell of.", "HSE06 with the coupling keeps a gap, of 0.24 eV.", "The remaining notes are on the crystal's structure and ground state.", "The crystal's relaxation moved far from the starting structure.", "The crystal lies 14 meV per atom above another structure of this formula, one built by analogy with a form of Ag₈GeS₆, in space group Pna2_1."]}, "run_times": {"this_property": ["r²SCAN single point (15 atoms, 3×3×3 k-mesh): 40 s on 4 vCPUs (Intel Xeon).", "r²SCAN single point (15 atoms, 120 k-points): 54 s on 16 vCPUs (Intel Xeon).", "r²SCAN single point with band energies, 4 runs (15 atoms, 4×4×4 k-mesh): from 21 s (bands at 22 k-points) to 99 s (bands at 228 k-points) on 16 vCPUs (Intel Xeon), summing to 3.1 min.", "r²SCAN+SOC single point with band energies (15 atoms, 48 k-points, with a search for the band edges over many further k-points): 4.2 min on 16 vCPUs (Intel Xeon).", "Together these used 2.2 vCPU-hours."]}}